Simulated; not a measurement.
{"formula": "DyMn12", "space_group": "I-4m2", "property": "altermagnetism and spin splitting", "method": {"name": "r²SCAN", "program": "our DFT code", "known_error": "Its classing of a given order agreed with a second analysis for all 137 antiferromagnets in our tests, so it is as sure as the calculated order and structure."}, "notes": ["These values belong to the calculated collinear order, which may well not be the real one, and another order would have others.", "The class leaves out the moments of the 4f electrons that are held in the core, and so holds only while those have no order of their own.", "The remaining notes are on the crystal's structure and ground state.", "Dy is calculated as trivalent, with its 4f electrons held in the core, so their moment and levels are left out. Its PAW file is pslibrary's, regenerated with an added f projector that was set by agreement with VASP.", "r²SCAN can give a metal moments that are too large, or that the real one lacks, and can choose the wrong order.", "r²SCAN's large moments on Mn made several metals' volumes over 5% too large in our tests."], "caution": "The crystal's structure or ground state is in some doubt; see the notes after the results.", "values": {"is_altermagnet_without_4f_moments": false, "largest_spin_moment_within_a_sphere_without_4f_moments_μB": 3.78, "best_other_order_less_best_altermagnet_meV_per_magnetic_atom": -20}, "structure": {"cell": {"a": 9.056, "c": 5.036}, "sites": [["Dy", "2a", 0, 0, 0], ["Mn", "8h", 0.2462, 0.7462, 0.25], ["Mn", "8i", 0.2243, 0, 0.5276], ["Mn", "8i", 0.3518, 0, 0.0363]], "relaxed_in": "r²SCAN", "starting_structure": "a measured one from the Crystallography Open Database"}, "ground_state": {"method": "r²SCAN", "program": "our DFT code", "energy_above_hull_meV_per_atom": 12, "magnetic_order_without_4f_moments": "antiferromagnetic", "kind_of_order_is_decided_in_this_method": false}, "notes_on_the_results": {"notes": ["In the calculated order, spins are opposed in all of the Mn1–Mn2 pairs at 2.51 Å and in all of the Mn1–Mn1 pairs at 2.52 Å. An element's sites are numbered as they come in the structure. The real crystal's pattern can be another.", "It isn't an altermagnet, since a translation takes one spin's atoms to the other's, which makes the two spins' bands the same at every k-point. Of the orders that were searched, the best altermagnet lies 20 meV per Mn higher. That compares the best order of each sort on the structure and k-points of the search's rougher runs, and so leaves out what each gains by relaxing.", "The remaining notes are on the crystal's structure and ground state.", "Its volume ends 18% larger than in the measured structure from which it began, which is beyond the usual error.", "The crystal's relaxation began in space group I4/mmm with 13 atoms in the primitive cell, and didn't keep that symmetry.", "The magnetic order is undecided, since the runs disagree on how the lowest states rank.", "Against the structure on which the magnetic orders were first compared, the lowest one's relaxation strains the crystal by up to 1.8% and shifts atoms by up to 0.19 Å."]}}